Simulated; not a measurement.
{"series": "Selective deposition: a molecule's loss from a layer of Si(nPr)Cl₃ [trichloro(propyl)silane] on each surface, by H₂ [hydrogen]", "what_changes": "the surface", "about": "These values are gathered from the members' own records, and the series may have further members that aren't given here. A pair of members is compared in the methods that have both. The methods disagree on it if two put it in opposite orders, each by more than any stated margin, and it's otherwise too close to tell if one is within that margin. Signs are counted likewise. A percentage is null where the mean size is within the margin. Agreement between methods doesn't show that they're right.", "quantities": [{"quantity": "the energy of the fastest reaction's top, from the reactants, in eV", "methods_and_checks": ["Each member is the first loss from one small, full layer, of a molecule from its better-held half (or of the nearest pairs, for a disulfide). A molecule's going back as it came is left out of the losses by heat. Which sorts were searched depends on what lies near those molecules, such as a proton of the face's, so a difference between members may be their packings' doing. A lower path, or another reaction altogether, may exist. Plane-wave PAW DFT on slabs in the DFT code. Learned potentials proposed the structures, r²SCAN+rVV10 converged them, and any other method is a single point on those. Energies have no zero-point terms. The fastest of the searched reactions is taken for each member, by transition-state theory at 250 °C and 10 Pa, so its sort can change along the series. No rate can exceed the gas's collisions with a site. A star marks what is bound to the surface, and an amorphous face is one small patch, whose sites may not be typical. A product can fall back until its by-product leaves, or until a further step uses it up, which is assumed to take a second. An H atom that splits off an arriving molecule on a metal is assumed not to return. This method's transition states missed our check against measurements: r²SCAN+rVV10 put 18 of 19, mostly of small molecules on silicon and metals, lower against the gas than experiments do, and was off by 0.38 eV on average (76% of their mean size, or 3.7 decades in a rate at 250 °C), and rev-vdW-DF2 by 0.30 eV (59%). A second check judged r²SCAN+rVV10's mean errors by pass marks that we fixed beforehand. Its measurements are mostly of small molecules, and its desorptions mostly of weakly bound ones, near 200 K. The 55 free-energy barriers to desorption from metals were 22% off, mostly too high, which passes, but is no better than guessing one value for all (rev-vdW-DF2 was 30% off, mostly too low, and misses). Without Au and Ag r²SCAN+rVV10's error is 32%, which would miss. The 31 on bare oxides and graphite were 18% off, which passes (rev-vdW-DF2 was 29% off, and misses). The 20 prefactors of desorption were 1.5 decades off, mostly too high, which only just passes, but is no better than guessing one value for all. The 16 free-energy barriers to a first reaction on metals were 26% off, mostly too low, which misses (rev-vdW-DF2 was 26% off, mostly too low, and misses). The 14 free-energy barriers to a layer's decomposition on metals were 51% off, mostly too high, which misses, and is no better than guessing one value for all (rev-vdW-DF2 was 50% off, and misses). The worst was four times too high, in a perfect layer that left its fragments no free site, and 3 more layers gave no value. The 10 chances that a precursor reacts at a collision were 4.2 decades off, too high in 8, which misses, and is no better than guessing one value for all (rev-vdW-DF2 was 4.0 decades off, too high in 8, and misses). About half of those references are our estimates from the dose that saturates a face, whereas the calculation is for its best site. The 12 chances that H₂ or CH₄ reacts at a collision with a metal were 1.6 decades off, too high in 12, which passes (rev-vdW-DF2 was 1.0 decades off, too high in 10, and passes). The 43 full layers' densities were 27% off, which misses. On metals the outcome was right for 42 of 43 molecules that react on heating, and 18 of 27 that leave whole, which misses. Another 5 of its slowest cases hadn't ended. No rate was checked for a precursor of Mo, Ru or Hf, on a native oxide, or for any precursor on a layer. These are calculated steps on ideal slabs, and no forecast of whether or where a film grows, even where the methods agree. A rule that we built on such steps called 22 of 50 published cases of selective deposition rightly (44%), where always saying “no selectivity” gets 25."], "members": [{"member": "amorphous Al₂O₃ with 7.2 OH per nm²", "note": "C₃H₇Cl₂Si* + H₂ → C₃H₈Cl₂Si + H*. A stretch of its way has no located saddle, and a higher one may lie there. The layer is crowded, in that its weakest molecule gains 0.4 eV less than a lone one in r²SCAN+rVV10. Any one molecule's loss can relieve that, so a fast loss may only thin the layer.", "r²SCAN+rVV10": 1.97, "rev-vdW-DF2": 1.98, "optB88-vdW": 2.05, "HSE06-D3(BJ)": 1.94, "ωB97M-V": 2.04}, {"member": "amorphous Si₃N₄ with 4.3 NH₂ and 4.3 NH per nm²", "note": "C₃H₇Cl₂Si* + H₂ → C₃H₈Cl₂Si + H*. A stretch of its way has no located saddle, and a higher one may lie there. The layer is crowded, in that its weakest molecule gains 0.6 eV less than a lone one in r²SCAN+rVV10. Any one molecule's loss can relieve that, so a fast loss may only thin the layer.", "r²SCAN+rVV10": 1.96, "rev-vdW-DF2": 1.94, "optB88-vdW": 2.01, "HSE06-D3(BJ)": 1.95, "ωB97M-V": 2.13}, {"member": "bare TiN(100)", "note": "C₃H₇Cl₂Si* + H₂ → C₃H₈Cl₂Si + H*. In r²SCAN+rVV10 its products lie 0.99 eV above that top, which can matter more to its rate. Its cell is the wider one. The layer is crowded, in that its weakest molecule gains 0.3 eV less than a lone one in r²SCAN+rVV10. Any one molecule's loss can relieve that, so a fast loss may only thin the layer.", "r²SCAN+rVV10": 0.98, "rev-vdW-DF2": 1.05, "optB88-vdW": 1.08}], "agreement": {"margin": 0.03, "all methods": {"on_each_member's_sign": {"agree": 3, "disagree": 0}, "on_each_pair's_order": {"agree": 2, "disagree": 1}}, "rev-vdW-DF2 against r²SCAN+rVV10": {"on_each_member's_sign": {"agree": 3, "disagree": 0}, "on_each_pair's_order": {"agree": 2, "disagree": 0, "too_close_to_tell": 1}, "mean_difference": 0.02, "mean_absolute_difference_as_percent_of_the_mean_size": 2.0, "mean_absolute_difference_in_changes_between_members_as_percent_of_their_mean_size": 9.1}, "optB88-vdW against r²SCAN+rVV10": {"on_each_member's_sign": {"agree": 3, "disagree": 0}, "on_each_pair's_order": {"agree": 2, "disagree": 0, "too_close_to_tell": 1}, "mean_difference": 0.0767, "mean_absolute_difference_as_percent_of_the_mean_size": 4.7, "mean_absolute_difference_in_changes_between_members_as_percent_of_their_mean_size": 5.1}, "HSE06-D3(BJ) against r²SCAN+rVV10": {"on_each_member's_sign": {"agree": 2, "disagree": 0}, "on_each_pair's_order": {"agree": 0, "disagree": 0, "too_close_to_tell": 1}, "mean_difference": -0.02, "mean_absolute_difference_as_percent_of_the_mean_size": 1.0, "mean_absolute_difference_in_changes_between_members_as_percent_of_their_mean_size": null}, "ωB97M-V against r²SCAN+rVV10": {"on_each_member's_sign": {"agree": 2, "disagree": 0}, "on_each_pair's_order": {"agree": 0, "disagree": 0, "too_close_to_tell": 1}, "mean_difference": 0.12, "mean_absolute_difference_as_percent_of_the_mean_size": 6.1, "mean_absolute_difference_in_changes_between_members_as_percent_of_their_mean_size": null}}}, {"quantity": "the fastest reaction's barrier from the bound molecule, in eV", "methods_and_checks": ["Each member is the first loss from one small, full layer, of a molecule from its better-held half (or of the nearest pairs, for a disulfide). A molecule's going back as it came is left out of the losses by heat. Which sorts were searched depends on what lies near those molecules, such as a proton of the face's, so a difference between members may be their packings' doing. A lower path, or another reaction altogether, may exist. Plane-wave PAW DFT on slabs in the DFT code. Learned potentials proposed the structures, r²SCAN+rVV10 converged them, and any other method is a single point on those. Energies have no zero-point terms. The fastest of the searched reactions is taken for each member, by transition-state theory at 250 °C and 10 Pa, so its sort can change along the series. No rate can exceed the gas's collisions with a site. A star marks what is bound to the surface, and an amorphous face is one small patch, whose sites may not be typical. A product can fall back until its by-product leaves, or until a further step uses it up, which is assumed to take a second. An H atom that splits off an arriving molecule on a metal is assumed not to return. This method's transition states missed our check against measurements: r²SCAN+rVV10 put 18 of 19, mostly of small molecules on silicon and metals, lower against the gas than experiments do, and was off by 0.38 eV on average (76% of their mean size, or 3.7 decades in a rate at 250 °C), and rev-vdW-DF2 by 0.30 eV (59%). A second check judged r²SCAN+rVV10's mean errors by pass marks that we fixed beforehand. Its measurements are mostly of small molecules, and its desorptions mostly of weakly bound ones, near 200 K. The 55 free-energy barriers to desorption from metals were 22% off, mostly too high, which passes, but is no better than guessing one value for all (rev-vdW-DF2 was 30% off, mostly too low, and misses). Without Au and Ag r²SCAN+rVV10's error is 32%, which would miss. The 31 on bare oxides and graphite were 18% off, which passes (rev-vdW-DF2 was 29% off, and misses). The 20 prefactors of desorption were 1.5 decades off, mostly too high, which only just passes, but is no better than guessing one value for all. The 16 free-energy barriers to a first reaction on metals were 26% off, mostly too low, which misses (rev-vdW-DF2 was 26% off, mostly too low, and misses). The 14 free-energy barriers to a layer's decomposition on metals were 51% off, mostly too high, which misses, and is no better than guessing one value for all (rev-vdW-DF2 was 50% off, and misses). The worst was four times too high, in a perfect layer that left its fragments no free site, and 3 more layers gave no value. The 10 chances that a precursor reacts at a collision were 4.2 decades off, too high in 8, which misses, and is no better than guessing one value for all (rev-vdW-DF2 was 4.0 decades off, too high in 8, and misses). About half of those references are our estimates from the dose that saturates a face, whereas the calculation is for its best site. The 12 chances that H₂ or CH₄ reacts at a collision with a metal were 1.6 decades off, too high in 12, which passes (rev-vdW-DF2 was 1.0 decades off, too high in 10, and passes). The 43 full layers' densities were 27% off, which misses. On metals the outcome was right for 42 of 43 molecules that react on heating, and 18 of 27 that leave whole, which misses. Another 5 of its slowest cases hadn't ended. No rate was checked for a precursor of Mo, Ru or Hf, on a native oxide, or for any precursor on a layer. These are calculated steps on ideal slabs, and no forecast of whether or where a film grows, even where the methods agree. A rule that we built on such steps called 22 of 50 published cases of selective deposition rightly (44%), where always saying “no selectivity” gets 25."], "members": [{"member": "amorphous Al₂O₃ with 7.2 OH per nm²", "note": "C₃H₇Cl₂Si* + H₂ → C₃H₈Cl₂Si + H*. A stretch of its way has no located saddle, and a higher one may lie there. The layer is crowded, in that its weakest molecule gains 0.4 eV less than a lone one in r²SCAN+rVV10. Any one molecule's loss can relieve that, so a fast loss may only thin the layer.", "r²SCAN+rVV10": 2.09, "rev-vdW-DF2": 2.1, "optB88-vdW": 2.22, "HSE06-D3(BJ)": 2.07, "ωB97M-V": 2.19}, {"member": "amorphous Si₃N₄ with 4.3 NH₂ and 4.3 NH per nm²", "note": "C₃H₇Cl₂Si* + H₂ → C₃H₈Cl₂Si + H*. A stretch of its way has no located saddle, and a higher one may lie there. The layer is crowded, in that its weakest molecule gains 0.6 eV less than a lone one in r²SCAN+rVV10. Any one molecule's loss can relieve that, so a fast loss may only thin the layer.", "r²SCAN+rVV10": 2.02, "rev-vdW-DF2": 1.99, "optB88-vdW": 2.1, "HSE06-D3(BJ)": 2.02, "ωB97M-V": 2.21}, {"member": "bare TiN(100)", "note": "C₃H₇Cl₂Si* + H₂ → C₃H₈Cl₂Si + H*. In r²SCAN+rVV10 its products lie 0.99 eV above that top, which can matter more to its rate. Its cell is the wider one. The layer is crowded, in that its weakest molecule gains 0.3 eV less than a lone one in r²SCAN+rVV10. Any one molecule's loss can relieve that, so a fast loss may only thin the layer.", "r²SCAN+rVV10": 1.3, "rev-vdW-DF2": 1.32, "optB88-vdW": 1.37}], "agreement": {"margin": 0.03, "all methods": {"on_each_member's_sign": {"agree": 3, "disagree": 0}, "on_each_pair's_order": {"agree": 2, "disagree": 0, "too_close_to_tell": 1}}, "rev-vdW-DF2 against r²SCAN+rVV10": {"on_each_member's_sign": {"agree": 3, "disagree": 0}, "on_each_pair's_order": {"agree": 3, "disagree": 0}, "mean_difference": 0.0, "mean_absolute_difference_as_percent_of_the_mean_size": 1.1, "mean_absolute_difference_in_changes_between_members_as_percent_of_their_mean_size": 6.3}, "optB88-vdW against r²SCAN+rVV10": {"on_each_member's_sign": {"agree": 3, "disagree": 0}, "on_each_pair's_order": {"agree": 3, "disagree": 0}, "mean_difference": 0.0933, "mean_absolute_difference_as_percent_of_the_mean_size": 5.2, "mean_absolute_difference_in_changes_between_members_as_percent_of_their_mean_size": 7.6}, "HSE06-D3(BJ) against r²SCAN+rVV10": {"on_each_member's_sign": {"agree": 2, "disagree": 0}, "on_each_pair's_order": {"agree": 1, "disagree": 0}, "mean_difference": -0.01, "mean_absolute_difference_as_percent_of_the_mean_size": 0.5, "mean_absolute_difference_in_changes_between_members_as_percent_of_their_mean_size": 28.6}, "ωB97M-V against r²SCAN+rVV10": {"on_each_member's_sign": {"agree": 2, "disagree": 0}, "on_each_pair's_order": {"agree": 0, "disagree": 0, "too_close_to_tell": 1}, "mean_difference": 0.145, "mean_absolute_difference_as_percent_of_the_mean_size": 7.1, "mean_absolute_difference_in_changes_between_members_as_percent_of_their_mean_size": 128.6}}}, {"quantity": "the fastest reaction's effective free-energy barrier G at 250 °C and 10 Pa, in eV, such that its rate for a site is (kT/h) exp(−G/kT)", "methods_and_checks": ["Each member is the first loss from one small, full layer, of a molecule from its better-held half (or of the nearest pairs, for a disulfide). A molecule's going back as it came is left out of the losses by heat. Which sorts were searched depends on what lies near those molecules, such as a proton of the face's, so a difference between members may be their packings' doing. A lower path, or another reaction altogether, may exist. Plane-wave PAW DFT on slabs in the DFT code. Learned potentials proposed the structures, r²SCAN+rVV10 converged them, and any other method is a single point on those. Energies have no zero-point terms. The fastest of the searched reactions is taken for each member, by transition-state theory at 250 °C and 10 Pa, so its sort can change along the series. No rate can exceed the gas's collisions with a site. A star marks what is bound to the surface, and an amorphous face is one small patch, whose sites may not be typical. A product can fall back until its by-product leaves, or until a further step uses it up, which is assumed to take a second. An H atom that splits off an arriving molecule on a metal is assumed not to return. This method's transition states missed our check against measurements: r²SCAN+rVV10 put 18 of 19, mostly of small molecules on silicon and metals, lower against the gas than experiments do, and was off by 0.38 eV on average (76% of their mean size, or 3.7 decades in a rate at 250 °C), and rev-vdW-DF2 by 0.30 eV (59%). A second check judged r²SCAN+rVV10's mean errors by pass marks that we fixed beforehand. Its measurements are mostly of small molecules, and its desorptions mostly of weakly bound ones, near 200 K. The 55 free-energy barriers to desorption from metals were 22% off, mostly too high, which passes, but is no better than guessing one value for all (rev-vdW-DF2 was 30% off, mostly too low, and misses). Without Au and Ag r²SCAN+rVV10's error is 32%, which would miss. The 31 on bare oxides and graphite were 18% off, which passes (rev-vdW-DF2 was 29% off, and misses). The 20 prefactors of desorption were 1.5 decades off, mostly too high, which only just passes, but is no better than guessing one value for all. The 16 free-energy barriers to a first reaction on metals were 26% off, mostly too low, which misses (rev-vdW-DF2 was 26% off, mostly too low, and misses). The 14 free-energy barriers to a layer's decomposition on metals were 51% off, mostly too high, which misses, and is no better than guessing one value for all (rev-vdW-DF2 was 50% off, and misses). The worst was four times too high, in a perfect layer that left its fragments no free site, and 3 more layers gave no value. The 10 chances that a precursor reacts at a collision were 4.2 decades off, too high in 8, which misses, and is no better than guessing one value for all (rev-vdW-DF2 was 4.0 decades off, too high in 8, and misses). About half of those references are our estimates from the dose that saturates a face, whereas the calculation is for its best site. The 12 chances that H₂ or CH₄ reacts at a collision with a metal were 1.6 decades off, too high in 12, which passes (rev-vdW-DF2 was 1.0 decades off, too high in 10, and passes). The 43 full layers' densities were 27% off, which misses. On metals the outcome was right for 42 of 43 molecules that react on heating, and 18 of 27 that leave whole, which misses. Another 5 of its slowest cases hadn't ended. No rate was checked for a precursor of Mo, Ru or Hf, on a native oxide, or for any precursor on a layer. These are calculated steps on ideal slabs, and no forecast of whether or where a film grows, even where the methods agree. A rule that we built on such steps called 22 of 50 published cases of selective deposition rightly (44%), where always saying “no selectivity” gets 25."], "members": [{"member": "amorphous Al₂O₃ with 7.2 OH per nm²", "note": "C₃H₇Cl₂Si* + H₂ → C₃H₈Cl₂Si + H*. A stretch of its way has no located saddle, and a higher one may lie there. In r²SCAN+rVV10 that rate is 10^-17.0 s⁻¹. The layer is crowded, in that its weakest molecule gains 0.4 eV less than a lone one in r²SCAN+rVV10. Any one molecule's loss can relieve that, so a fast loss may only thin the layer.", "r²SCAN+rVV10": 3.12, "rev-vdW-DF2": 3.13, "optB88-vdW": 3.2, "HSE06-D3(BJ)": 3.09, "ωB97M-V": 3.19}, {"member": "amorphous Si₃N₄ with 4.3 NH₂ and 4.3 NH per nm²", "note": "C₃H₇Cl₂Si* + H₂ → C₃H₈Cl₂Si + H*. A stretch of its way has no located saddle, and a higher one may lie there. In r²SCAN+rVV10 that rate is 10^-17.1 s⁻¹. The layer is crowded, in that its weakest molecule gains 0.6 eV less than a lone one in r²SCAN+rVV10. Any one molecule's loss can relieve that, so a fast loss may only thin the layer.", "r²SCAN+rVV10": 3.13, "rev-vdW-DF2": 3.1, "optB88-vdW": 3.17, "HSE06-D3(BJ)": 3.11, "ωB97M-V": 3.29}, {"member": "bare TiN(100)", "note": "C₃H₇Cl₂Si* + H₂ → C₃H₈Cl₂Si + H*. In r²SCAN+rVV10 its products lie 0.99 eV above that top, which can matter more to its rate. In r²SCAN+rVV10 that rate is 10^-10.8 s⁻¹. Its cell is the wider one. The layer is crowded, in that its weakest molecule gains 0.3 eV less than a lone one in r²SCAN+rVV10. Any one molecule's loss can relieve that, so a fast loss may only thin the layer.", "r²SCAN+rVV10": 2.47, "rev-vdW-DF2": 2.48, "optB88-vdW": 2.65}], "agreement": {"margin": 0.05, "all methods": {"on_each_member's_sign": {"agree": 3, "disagree": 0}, "on_each_pair's_order": {"agree": 2, "disagree": 0, "too_close_to_tell": 1}}, "rev-vdW-DF2 against r²SCAN+rVV10": {"on_each_member's_sign": {"agree": 3, "disagree": 0}, "on_each_pair's_order": {"agree": 2, "disagree": 0, "too_close_to_tell": 1}, "mean_difference": -0.00333, "mean_absolute_difference_as_percent_of_the_mean_size": 0.6, "mean_absolute_difference_in_changes_between_members_as_percent_of_their_mean_size": 6.1}, "optB88-vdW against r²SCAN+rVV10": {"on_each_member's_sign": {"agree": 3, "disagree": 0}, "on_each_pair's_order": {"agree": 2, "disagree": 0, "too_close_to_tell": 1}, "mean_difference": 0.1, "mean_absolute_difference_as_percent_of_the_mean_size": 3.4, "mean_absolute_difference_in_changes_between_members_as_percent_of_their_mean_size": 21.2}, "HSE06-D3(BJ) against r²SCAN+rVV10": {"on_each_member's_sign": {"agree": 2, "disagree": 0}, "on_each_pair's_order": {"agree": 0, "disagree": 0, "too_close_to_tell": 1}, "mean_difference": -0.025, "mean_absolute_difference_as_percent_of_the_mean_size": 0.8, "mean_absolute_difference_in_changes_between_members_as_percent_of_their_mean_size": null}, "ωB97M-V against r²SCAN+rVV10": {"on_each_member's_sign": {"agree": 2, "disagree": 0}, "on_each_pair's_order": {"agree": 0, "disagree": 0, "too_close_to_tell": 1}, "mean_difference": 0.115, "mean_absolute_difference_as_percent_of_the_mean_size": 3.7, "mean_absolute_difference_in_changes_between_members_as_percent_of_their_mean_size": null}}}]}